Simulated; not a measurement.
{"material": "Sb(0001) on TaC(110) (rock salt structure)", "family": "metal films on conducting carbides and nitrides", "design": {"metal": "Sb(0001)", "substrate": "TaC(110)"}, "interface": "Sb(0001) on TaC(110) (rock salt structure)", "metal_structure": "α-arsenic", "model": "A clean film on a clean face, at 0 K. It is strained to a common cell with at least six of its atoms to a layer, and never to a smaller one or a multiple of that, even where the two lattices match, so it usually meets the face at many different sites. The work of adhesion is the work to part them, or twice the metal's surface energy if that is less. The contact angle follows from it by the Young–Dupré equation.", "method": "r²SCAN+rVV10 with PAW at 450 eV, in the DFT code. The learned potential PET-MAD searched for the face's reconstruction and the film's placing, and DFT relaxed the lowest that it found, with the ceramic's lower half held and the film's outer layers rigid. There is no dipole correction. Each material's crystal and surface energy, and an insulator's band edges, were calculated once beforehand, and aren't among this design's timed runs.", "check_against_measurements": {"summary": "The work of adhesion was compared with published wetting, mostly read at second hand (Samsonov 1980, Xiao 1996, Nicholas 1998, Frage 2002, and others). Nearly all is of liquid drops, whose works were divided by 0.78, the median ratio of the liquids' measured tensions to the calculated surface energies. Only six pairs on these crystals were scored, too few for a verdict. Changes between Ag, Cu, Co and Ni on TiN were 0.89 J/m² off, against 1.68 for predicting none. The one change of substrate was 2.7 J/m² off, against a single doubtful angle for Co on ZrN, so the least change is supported only for a change of metal. On TiN and TiC, Ag, Cu, Co and Sn came out 0.5 to 1.2 J/m² too high. Pairs that reacted in the laboratory or were disputed were left out, though some are allowed here, such as Co on TiC. The angle was not scored, and the height is unchecked. Those six are all on the rock salt structure. Two that were found later, Cu on Mo₂C and Ag on Ti₂SnC, were missed by 0.1 and 0.2 J/m². The second was calculated to wet fully, so its value is just twice silver's surface energy. The other structures are unchecked, as are films of Sb, Bi and compounds.", "properties": {"work of adhesion": {"bar": "missed, with an error in a change of 1.30 J/m² where at most 0.45 was allowed, on 4 independent changes where 8 were needed", "least_change_taken_as_resolved": "1.5 J/m²"}}}, "work_of_adhesion_J_per_m2": 0.6, "work_to_part_J_per_m2": 1.53, "work_to_part_before_sides_relax_J_per_m2": 1.63, "work_to_part_by_PET_MAD_J_per_m2": 1.18, "given_back_as_sides_relax_J_per_m2": {"film": 0.05, "ceramic": 0.05}, "contact_angle_degrees": 0, "metal_surface_energy_J_per_m2": 0.3, "ceramic_surface_energy_mean_of_both_faces_J_per_m2": 3.75, "first_layer_above_highest_ceramic_atom_angstrom": 2.32, "first_layer_to_nearest_ceramic_atom": {"Sb–C": {"least_angstrom": 2.77, "mean_angstrom": 2.86, "film_atoms": 6, "film_atoms_near_the_least": 6, "near_means_within_angstrom": 0.35}, "Sb–Ta": {"least_angstrom": 2.8, "mean_angstrom": 2.85, "film_atoms": 6, "film_atoms_near_the_least": 6, "near_means_within_angstrom": 0.35}}, "in_the_top_angstrom_of_a_cell_of_the_bare_face": "1 C and 1 Ta", "area_angstrom2": 98.2, "film_principal_strains": [0.0292, -0.0196], "angle_as_laid_between_film_shortest_in_plane_bond_and_face_shortest_repeat_degrees": 31.2, "k_mesh": [6, 1, 1], "crystals": ["Sb is indexed in R-3m, with a = 4.328 Å, c = 11.344 Å, as DFT relaxed it. It started from the Crystallography Open Database's entry 9009655, which PET-MAD relaxed first."], "structure_relaxed_by_PET_MAD": {"cell_angstrom": [[0.0, 4.454, 0.0], [-22.047, 0.0, 0.0], [0.0, 0.0, 30.323]], "elements": ["C", "C", "C", "C", "C", "C", "C", "Ta", "Ta", "Ta", "Ta", "Ta", "Ta", "Ta", "C", "C", "C", "C", "C", "C", "C", "Ta", "Ta", "Ta", "Ta", "Ta", "Ta", "Ta", "C", "C", "C", "C", "C", "C", "C", "Ta", "Ta", "Ta", "Ta", "Ta", "Ta", "Ta", "C", "C", "C", "C", "C", "C", "C", "Ta", "Ta", "Ta", "Ta", "Ta", "Ta", "Ta", "C", "C", "C", "C", "C", "C", "C", "Ta", "Ta", "Ta", "Ta", "Ta", "Ta", "Ta", "C", "C", "C", "C", "C", "C", "C", "Ta", "Ta", "Ta", "Ta", "Ta", "Ta", "Ta", "Sb", "Sb", "Sb", "Sb", "Sb", "Sb", "Sb", "Sb", "Sb", "Sb", "Sb", "Sb", "Sb", "Sb", "Sb", "Sb", "Sb", "Sb", "Sb", "Sb", "Sb", "Sb", "Sb", "Sb", "Sb", "Sb", "Sb", "Sb", "Sb", "Sb", "Sb", "Sb", "Sb", "Sb", "Sb", "Sb"], "positions_angstrom": [[-18.897, 2.229, 5.5], [-15.748, 2.229, 5.5], [-12.598, 2.229, 5.5], [-9.448, 2.229, 5.5], [-6.299, 2.229, 5.5], [-3.149, 2.229, 5.5], [-22.047, 2.229, 5.5], [-18.897, 0.002, 5.688], [-15.748, 0.002, 5.688], [-12.598, 0.002, 5.688], [-9.448, 0.002, 5.688], [-6.299, 0.002, 5.688], [-3.149, 0.002, 5.688], [-22.047, 0.002, 5.688], [-17.323, 0.002, 7.068], [-14.173, 0.002, 7.068], [-11.023, 0.002, 7.068], [-7.874, 0.002, 7.068], [-4.724, 0.002, 7.068], [-1.574, 0.002, 7.068], [-20.472, 0.002, 7.068], [-17.322, 2.229, 6.974], [-14.173, 2.229, 6.974], [-11.023, 2.229, 6.974], [-7.874, 2.229, 6.974], [-4.724, 2.229, 6.974], [-1.574, 2.229, 6.974], [-20.472, 2.229, 6.974], [-18.898, 2.227, 8.652], [-15.748, 2.227, 8.652], [-12.599, 2.227, 8.652], [-9.449, 2.227, 8.652], [-6.299, 2.227, 8.652], [-3.15, 2.227, 8.652], [0.0, 2.227, 8.652], [-18.898, 0.0, 8.652], [-15.748, 0.0, 8.652], [-12.599, 0.0, 8.652], [-9.449, 0.0, 8.652], [-6.299, 0.0, 8.652], [-3.15, 0.0, 8.652], [0.0, 0.0, 8.652], [-17.318, -0.005, 10.226], [-14.168, 0.004, 10.23], [-11.023, -0.0, 10.225], [-7.877, -0.001, 10.224], [-4.735, 0.002, 10.223], [-1.581, -0.003, 10.219], [-20.472, 0.004, 10.221], [-17.327, 2.224, 10.216], [-14.179, 2.229, 10.23], [-11.024, 2.227, 10.242], [-7.873, 2.227, 10.235], [-4.72, 2.226, 10.219], [-1.571, 2.227, 10.205], [-20.474, 2.227, 10.203], [-18.903, 2.224, 11.822], [-15.753, 2.226, 11.834], [-12.599, 2.223, 11.84], [-9.447, 2.232, 11.842], [-6.3, 2.22, 11.833], [-3.153, 2.226, 11.818], [-22.05, 2.224, 11.817], [-18.886, -0.005, 11.872], [-15.72, 0.003, 11.876], [-12.572, -0.006, 11.866], [-9.454, 0.009, 11.852], [-6.335, -0.01, 11.874], [-3.186, 0.002, 11.868], [-22.064, -0.004, 11.868], [-17.324, 0.067, 13.396], [-14.162, -0.065, 13.411], [-11.015, 0.015, 13.414], [-7.877, 0.036, 13.406], [-4.73, -0.076, 13.39], [-1.587, 0.07, 13.375], [-20.482, -0.08, 13.379], [-17.312, 2.191, 13.23], [-14.154, 2.263, 13.251], [-11.013, 2.224, 13.275], [-7.885, 2.193, 13.264], [-4.749, 2.265, 13.238], [-1.596, 2.193, 13.209], [-20.475, 2.26, 13.208], [-16.577, 3.213, 15.759], [-34.977, 5.669, 15.62], [-23.997, 3.218, 15.81], [-20.251, 5.689, 15.823], [-31.385, 3.235, 15.581], [-27.7, 5.659, 15.703], [-15.405, 5.502, 17.259], [-33.854, 3.336, 17.213], [-22.775, 5.498, 17.292], [-19.061, 3.419, 17.31], [-30.228, 5.577, 17.165], [-26.509, 3.341, 17.26], [-17.976, 5.571, 19.531], [-14.301, 3.344, 19.531], [-25.325, 5.571, 19.531], [-21.65, 3.344, 19.531], [-32.674, 5.571, 19.531], [-29.0, 3.344, 19.531], [-16.751, 3.344, 21.042], [-35.124, 5.571, 21.042], [-24.1, 3.344, 21.042], [-20.426, 5.571, 21.042], [-31.449, 3.344, 21.042], [-27.775, 5.571, 21.042], [-15.526, 5.571, 23.313], [-33.899, 3.344, 23.313], [-22.875, 5.571, 23.313], [-19.201, 3.344, 23.313], [-30.224, 5.571, 23.313], [-26.55, 3.344, 23.313], [-17.976, 5.571, 24.823], [-14.301, 3.344, 24.823], [-25.325, 5.571, 24.823], [-21.65, 3.344, 24.823], [-32.674, 5.571, 24.823], [-29.0, 3.344, 24.823]]}, "structure_relaxed_by_DFT": {"cell_angstrom": [[0.0, 4.454, 0.0], [-22.047, 0.0, 0.0], [0.0, 0.0, 30.323]], "elements": ["C", "C", "C", "C", "C", "C", "C", "Ta", "Ta", "Ta", "Ta", "Ta", "Ta", "Ta", "C", "C", "C", "C", "C", "C", "C", "Ta", "Ta", "Ta", "Ta", "Ta", "Ta", "Ta", "C", "C", "C", "C", "C", "C", "C", "Ta", "Ta", "Ta", "Ta", "Ta", "Ta", "Ta", "C", "C", "C", "C", "C", "C", "C", "Ta", "Ta", "Ta", "Ta", "Ta", "Ta", "Ta", "C", "C", "C", "C", "C", "C", "C", "Ta", "Ta", "Ta", "Ta", "Ta", "Ta", "Ta", "C", "C", "C", "C", "C", "C", "C", "Ta", "Ta", "Ta", "Ta", "Ta", "Ta", "Ta", "Sb", "Sb", "Sb", "Sb", "Sb", "Sb", "Sb", "Sb", "Sb", "Sb", "Sb", "Sb", "Sb", "Sb", "Sb", "Sb", "Sb", "Sb", "Sb", "Sb", "Sb", "Sb", "Sb", "Sb", "Sb", "Sb", "Sb", "Sb", "Sb", "Sb", "Sb", "Sb", "Sb", "Sb", "Sb", "Sb"], "positions_angstrom": [[-18.897, 2.229, 5.5], [-15.748, 2.229, 5.5], [-12.598, 2.229, 5.5], [-9.448, 2.229, 5.5], [-6.299, 2.229, 5.5], [-3.149, 2.229, 5.5], [-22.047, 2.229, 5.5], [-18.897, 0.002, 5.688], [-15.748, 0.002, 5.688], [-12.598, 0.002, 5.688], [-9.448, 0.002, 5.688], [-6.299, 0.002, 5.688], [-3.149, 0.002, 5.688], [-22.047, 0.002, 5.688], [-17.323, 0.002, 7.068], [-14.173, 0.002, 7.068], [-11.023, 0.002, 7.068], [-7.874, 0.002, 7.068], [-4.724, 0.002, 7.068], [-1.574, 0.002, 7.068], [-20.472, 0.002, 7.068], [-17.322, 2.229, 6.974], [-14.173, 2.229, 6.974], [-11.023, 2.229, 6.974], [-7.874, 2.229, 6.974], [-4.724, 2.229, 6.974], [-1.574, 2.229, 6.974], [-20.472, 2.229, 6.974], [-18.898, 2.227, 8.652], [-15.748, 2.227, 8.652], [-12.599, 2.227, 8.652], [-9.449, 2.227, 8.652], [-6.299, 2.227, 8.652], [-3.15, 2.227, 8.652], [0.0, 2.227, 8.652], [-18.898, 0.0, 8.652], [-15.748, 0.0, 8.652], [-12.599, 0.0, 8.652], [-9.449, 0.0, 8.652], [-6.299, 0.0, 8.652], [-3.15, 0.0, 8.652], [0.0, 0.0, 8.652], [-17.32, 0.007, 10.224], [-14.171, -0.005, 10.227], [-11.022, 0.002, 10.228], [-7.876, 0.003, 10.225], [-4.727, -0.006, 10.218], [-1.575, 0.005, 10.216], [-20.472, -0.006, 10.22], [-17.325, 2.237, 10.247], [-14.174, 2.221, 10.265], [-11.026, 2.228, 10.278], [-7.872, 2.233, 10.268], [-4.72, 2.217, 10.249], [-1.57, 2.236, 10.236], [-20.474, 2.218, 10.235], [-18.903, 2.224, 11.813], [-15.755, 2.234, 11.821], [-12.606, 2.223, 11.839], [-9.441, 2.231, 11.841], [-6.292, 2.222, 11.824], [-3.145, 2.23, 11.81], [-22.048, 2.227, 11.813], [-18.888, -0.003, 11.891], [-15.725, 0.008, 11.886], [-12.579, -0.008, 11.882], [-9.444, 0.009, 11.886], [-6.314, -0.007, 11.881], [-3.168, 0.001, 11.882], [-22.055, 0.003, 11.889], [-17.325, 0.069, 13.369], [-14.17, -0.039, 13.389], [-11.02, 0.003, 13.386], [-7.871, 0.024, 13.37], [-4.724, -0.052, 13.343], [-1.578, 0.073, 13.337], [-20.478, -0.078, 13.348], [-17.309, 2.196, 13.225], [-14.163, 2.254, 13.251], [-11.012, 2.222, 13.274], [-7.866, 2.208, 13.273], [-4.737, 2.251, 13.242], [-1.593, 2.198, 13.223], [-20.473, 2.262, 13.219], [-16.523, 3.269, 15.709], [-34.88, 5.645, 15.607], [-24.056, 3.184, 15.807], [-20.291, 5.683, 15.811], [-31.403, 3.211, 15.615], [-27.785, 5.757, 15.708], [-15.325, 5.538, 17.213], [-33.816, 3.305, 17.26], [-22.801, 5.459, 17.273], [-19.03, 3.444, 17.255], [-30.24, 5.572, 17.216], [-26.56, 3.418, 17.24], [-17.971, 5.574, 19.419], [-14.297, 3.347, 19.419], [-25.32, 5.574, 19.419], [-21.646, 3.347, 19.419], [-32.67, 5.574, 19.419], [-28.995, 3.347, 19.419], [-16.746, 3.347, 20.929], [-35.119, 5.574, 20.929], [-24.096, 3.347, 20.929], [-20.421, 5.574, 20.929], [-31.445, 3.347, 20.929], [-27.77, 5.574, 20.929], [-15.522, 5.574, 23.2], [-33.894, 3.347, 23.2], [-22.871, 5.574, 23.2], [-19.196, 3.347, 23.2], [-30.22, 5.574, 23.2], [-26.545, 3.347, 23.2], [-17.971, 5.574, 24.71], [-14.297, 3.347, 24.71], [-25.32, 5.574, 24.71], [-21.646, 3.347, 24.71], [-32.67, 5.574, 24.71], [-28.995, 3.347, 24.71]]}, "work_of_adhesion_is_capped": "The calculated work to part is larger than the metal's own work of cohesion, so the work of adhesion is the latter. The work to part is the interface's, and a margin of under about 0.1 J/m² doesn't settle which would break first.", "run_times": ["search of a film's placings with PET-MAD (120 atoms): 109 s on 16 vCPUs (AMD EPYC).", "r²SCAN+rVV10 relaxation of a slab, 5 runs (36 to 120 atoms): 73 to 821 s each on 16 vCPUs (AMD EPYC, Intel Xeon)."]}